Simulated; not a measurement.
{"property": "hyperfine couplings of a paramagnetic defect, as ESR and ENDOR would see them", "host": "monoclinic HfO₂", "formula": "HfO2", "defect": "Ca on a site of Hf next to an interstitial Li", "symbol": "Ca_Hf–Li_i", "charge": 0, "spin_S": "1/2", "method": "Every coupling is calculated by DFT, and not measured, in the plane-wave PAW program VASP 6.6.1 (a patched build), with the tensors as in Szász, Hornos, Marsman and Gali (Phys. Rev. B 88, 075202). Each is under its method's name: the screened hybrid HSE06; DD-PBE0, an unscreened hybrid with a share of 1/ε∞ = 0.22 of exact exchange (with ε∞ from r²SCAN in our DFT code); the meta-GGA r²SCAN; or the GGA PBEsol. With less exact exchange a trapped carrier tends to spread further. The cell has 144 sites, on r²SCAN's lattice from our DFT code, with the Γ point alone, a cutoff of 435 eV and the PAW files Ca_sv_GW, Hf_sv, Li_sv_GW and O. The starting structure and the spin came from an earlier search over sites, shapes and spins, in r²SCAN and HSE06 in our DFT code. HSE06 relaxed it at that spin, aiming at forces under 0.05 eV/Å. Each method was then made self-consistent at that one structure and spin, from HSE06's orbitals. The contact term includes VASP's perturbative term for the core's polarisation at O, which VASP finds with a GGA's potential in every method. It leaves out the frozen core's polarisation at Ca and Hf. No quadrupole coupling is given for Hf, as the field gradient there depends too much on the PAW file or on spin–orbit coupling. The calculation is scalar-relativistic, with no spin–orbit coupling, and so has no g shift and no orbital term. It has no vibrations either. Nuclear spins, moments and abundances are from EasySpin's table, after Stone (IAEA INDC(NDS)-0658 and 0650).", "lab_check": "For nuclei other than transition-metal guests' own, the method passed its check against 73 measured couplings of 45 centres: HSE06's median error in a coupling's size was 7%, with 65 within 30%. DD-PBE0's was 7%, r²SCAN's 10% and PBEsol's 19%. HSE06's median error in 16 measured quadrupole couplings' sizes was 8%, and 58 of 71 centres had the point group of their source's model. Signs weren't checked, and many of the measured values were read from abstracts or from others' tables. Another 8 measured centres have no finished calculation.", "known_error": "In tests in HSE06 on a few centres, the largest coupling of the atom with the most spin changed by up to 7% in a cell twice as large (5 centres, in SiC, AlN, Si₃N₄ and HfO₂), by up to 3% with a higher cutoff and finer grids (9 centres), and by under 1% when relaxed further (10). In the first two of those tests, weaker couplings changed by up to 11% and 6%. All of those were at the Γ point. For five more centres in smaller cells of InGaZnO₄, In₂O₃ and ZnO, three of them at a mean-value point, the higher cutoff and finer grids changed none by over 4%. In narrower gaps the spin reaches further, and the errors are larger: for Se⁺ in Si, in PBEsol, 512 sites on a mesh changed the nearest Si's coupling by about 20%, and a weaker one by over a factor of two. Each PAW file was tested on a few small radicals or free ions, against all-electron X2C in PySCF in the same functional, with the coupling's operator by our own code. Each isotope below has VASP's error in a for the worst test with s-like spin, and for the worst with pure p or d spin, whose a comes from polarisation alone, where there was such a test. Those errors are percentages of the all-electron HSE06 value, and a positive one lies on the side away from zero. With p or d spin, much of r²SCAN's and PBEsol's difference from HSE06 in a is this error in the core's treatment, so b and the atoms' spins compare the functionals more fairly. The field gradients weren't tested in that way. Quadrupole couplings of B, Zn, Ga, Ge and In may be somewhat off. Searching 61 defects again, with three times the random moves, found a lower state at 7 of their 183 stable charges (4%).", "definitions": "Couplings are for H = S·A·I, with the state's whole spin S, and include the sign of the isotope's magnetic moment. The isotropic part a is the contact term. The axial part b is half of the dipolar principal value of largest size, so an axial tensor has a + 2b along its axis and a − b across it. At g = 2, 28.0 MHz splits a line by 1 mT. Vzz is the electric field gradient's principal value of largest size, and η is |Vxx − Vyy|/|Vzz|. In the methods other than HSE06, b and Vzz are from the principal values whose axes lie nearest to HSE06's. An atom's spin is the net spin, in electrons, of all the space that is nearer to it than to any other atom, so a vacancy's is shared among its neighbours. The parts by angular momentum are those within its PAW sphere, which misses much of a diffuse orbital and can take in some of a neighbour's. Places are in Å from the defect's middle. They and the axes are in the Cartesian frame of the primitive cell below. A small v is a vacancy.", "notes": ["In the search this charge was never the lowest, at any Fermi level in the gap, so it would be seen only out of equilibrium, as after light or irradiation.", "The quadrupole coupling of Li may be somewhat too large. "], "structure_in_HSE06": {"in_words": "One Ca lies on a 7-fold site of Hf, with 7 O at 2.21 to 2.41 Å and 1 Li at 2.34 Å. One Li lies between the sites, with 5 O at 1.88 to 2.37 Å, 1 Ca at 2.34 Å and 1 Hf at 2.61 Å. Those two atoms are 2.33 Å apart.", "atoms_as_element_x_y_z_spin": ["Ca -0.79 0.16 0.84 0.01", "Li 0.79 -0.16 -0.84 0.00", "O 1.55 -1.69 -1.63 0.00", "O 1.01 0.75 -2.59 0.00", "O 1.23 -0.87 0.96 0.01", "O 0.61 1.67 -0.09 0.01", "O -2.32 1.43 1.81 0.00", "O -1.83 -1.48 1.96 0.00", "O -1.26 -1.34 -0.81 0.00", "O 0.15 0.87 2.89 0.58", "O -1.83 1.29 -1.02 0.00", "Hf 2.84 -0.27 -2.45 0.00", "Hf -0.19 2.34 -1.91 0.00", "Hf 2.32 -2.41 0.25 0.00", "O 3.39 1.20 -0.99 0.00", "O -0.21 1.56 5.04 0.38"]}, "spin_on_all_atoms_by_element": {"HSE06": {"Ca": 0.01, "Hf": -0.03, "Li": 0.0, "O": 1.03}, "DD-PBE0": {"Ca": 0.01, "Hf": -0.03, "Li": 0.0, "O": 1.02}, "r²SCAN": {"Ca": 0.01, "Hf": -0.04, "Li": 0.0, "O": 1.03}, "PBEsol": {"Ca": 0.01, "Hf": -0.03, "Li": 0.0, "O": 1.02}}, "isotopes": {"⁴³Ca": {"I": "7/2", "γ/2π_MHz/T": -2.869, "Q_barn": -0.0408, "natural_abundance_percent": 0.135, "tests_on_radicals": {"with s-like spin": {"all_electron_a_in_HSE06_MHz": -299, "VASP's_error_percent": {"HSE06": 2, "r²SCAN": 3, "PBEsol": 3}}, "VASP's_error_in_b_in_HSE06_percent": -3}}, "⁷Li": {"I": "3/2", "γ/2π_MHz/T": 16.548, "Q_barn": -0.04, "natural_abundance_percent": 92.41, "tests_on_radicals": {"with s-like spin": {"all_electron_a_in_HSE06_MHz": 385, "VASP's_error_percent": {"HSE06": -5, "r²SCAN": -7, "PBEsol": -4}}}}, "¹⁷O": {"I": "5/2", "γ/2π_MHz/T": -5.774, "Q_barn": -0.0256, "natural_abundance_percent": 0.038, "tests_on_radicals": {"with s-like spin": {"all_electron_a_in_HSE06_MHz": -275, "VASP's_error_percent": {"HSE06": 3, "r²SCAN": 15, "PBEsol": 6}}, "with pure p spin": {"all_electron_a_in_HSE06_MHz": -58.8, "VASP's_error_percent": {"HSE06": 5, "r²SCAN": 69, "PBEsol": 19}}, "VASP's_error_in_b_in_HSE06_percent": 2}}, "¹⁷⁷Hf": {"I": "7/2", "γ/2π_MHz/T": 1.728, "Q_barn": 3.37, "natural_abundance_percent": 18.6, "tests_on_radicals": {"with pure d spin": "none", "with s-like spin": {"all_electron_a_in_HSE06_MHz": 511, "VASP's_error_percent": {"HSE06": 10, "r²SCAN": 10, "PBEsol": 12}}, "VASP's_error_in_b_in_HSE06_percent": -7}}}, "about_the_shells": "No symmetry was imposed on the runs. The approximate point group has those of the crystal's operations that keep the nearby atoms within 0.07 Å (0.2 Å in a flexible network, if its bonds match), and the main spins and their couplings within 15%, in HSE06 or on a mesh if one was run. Spins and tensors are averaged over it, since the supercell and its k-point often have less symmetry than the defect. Where they split like nuclei by more than that, the group found is too low. A shell is the nuclei of one element that lie about as far from the defect's middle and whose principal values match within about 5% of the largest, by symmetry or by chance. Its values are their mean, and its place, neighbours and axis are those of one of them. Only the defect's own atoms, those with the most spin and the most strongly coupled are given, and none that lies nearly as close to the defect's image in the next cell. The values are for one frozen structure, whose spin can be gathered on fewer atoms than ESR finds. A real centre that hops or tunnels between like distortions shows their average, and one on another of the host's sites may differ.", "approximate_point_group": "C1", "shells": [{"nucleus": "⁴³Ca", "count": 1, "role": "the defect's own", "place_Å": "-0.79 0.16 0.84", "from_the_nearest_atom_with_the_most_spin_Å": 2.36, "neighbours": "7 O at 2.21 to 2.41 Å and 1 Li at 2.34 Å", "spin_on_each_atom": {"HSE06": 0.009, "DD-PBE0": 0.009, "r²SCAN": 0.008, "PBEsol": 0.008}, "spin_in_its_sphere_in_HSE06": {"s": 0.001, "p": 0.003, "d": 0.004}, "isotropic_a_MHz": {"HSE06": -2.57, "DD-PBE0": -2.42, "r²SCAN": -1.94, "PBEsol": -0.76}, "axial_b_MHz": {"HSE06": -1.69, "DD-PBE0": -1.68, "r²SCAN": -1.64, "PBEsol": -1.43}, "principal_values_in_HSE06_MHz": [-5.95, -0.9, -0.86], "axis_of_b_in_HSE06": "0.38 0.35 0.86", "quadrupole_coupling_eQVzz/h_MHz": {"HSE06": -2.51, "DD-PBE0": -2.48, "r²SCAN": -2.31, "PBEsol": -2.02}, "η_in_HSE06": 0.49}, {"nucleus": "⁷Li", "count": 1, "role": "the defect's own", "place_Å": "0.79 -0.16 -0.84", "from_the_nearest_atom_with_the_most_spin_Å": 3.93, "neighbours": "4 O at 1.88 to 1.99 Å, 1 Ca at 2.34 Å and 1 Hf at 2.61 Å", "spin_on_each_atom": {"HSE06": 0.0, "DD-PBE0": 0.0, "r²SCAN": 0.0, "PBEsol": 0.0}, "isotropic_a_MHz": {"HSE06": -0.12, "DD-PBE0": -0.12, "PBEsol": -0.2}, "axial_b_MHz": {"HSE06": 0.37, "DD-PBE0": 0.36, "r²SCAN": 0.34, "PBEsol": 0.3}, "principal_values_in_HSE06_MHz": [0.61, -0.53, -0.45], "axis_of_b_in_HSE06": "-0.16 0.26 0.95", "quadrupole_coupling_eQVzz/h_MHz": {"HSE06": -0.45, "DD-PBE0": -0.45, "r²SCAN": -0.46, "PBEsol": -0.42}, "η_in_HSE06": 0.3}, {"nucleus": "¹⁷O", "count": 1, "role": "the one with the most spin in HSE06", "place_Å": "0.15 0.87 2.89", "neighbours": "2 Hf at 2.07 to 2.12 Å, 1 O at 2.29 Å and 1 Ca at 2.36 Å", "spin_on_each_atom": {"HSE06": 0.582, "DD-PBE0": 0.572, "r²SCAN": 0.528, "PBEsol": 0.45}, "spin_in_its_sphere_in_HSE06": {"s": 0.012, "p": 0.486}, "isotropic_a_MHz": {"HSE06": -61.3, "DD-PBE0": -58.2, "r²SCAN": -85.4, "PBEsol": -36.6}, "core's_part_of_a_in_HSE06_MHz": 78.1, "axial_b_MHz": {"HSE06": -91.3, "DD-PBE0": -89.7, "r²SCAN": -83.1, "PBEsol": -68.2}, "principal_values_in_HSE06_MHz": [-244, 30.8, 29.0], "axis_of_b_in_HSE06": "-0.02 0.03 1.00", "quadrupole_coupling_eQVzz/h_MHz": {"HSE06": -10.2, "DD-PBE0": -10.0, "r²SCAN": -8.97, "PBEsol": -7.24}, "η_in_HSE06": 0.38}, {"nucleus": "¹⁷O", "count": 1, "place_Å": "-0.21 1.56 5.04", "from_the_nearest_atom_with_the_most_spin_Å": 2.29, "neighbours": "3 Hf at 2.11 to 2.15 Å and 1 O at 2.29 Å", "spin_on_each_atom": {"HSE06": 0.383, "DD-PBE0": 0.385, "r²SCAN": 0.379, "PBEsol": 0.352}, "spin_in_its_sphere_in_HSE06": {"s": 0.01, "p": 0.327}, "isotropic_a_MHz": {"HSE06": -57.3, "DD-PBE0": -54.3, "r²SCAN": -72.2, "PBEsol": -35.4}, "core's_part_of_a_in_HSE06_MHz": 53.3, "axial_b_MHz": {"HSE06": -62.5, "DD-PBE0": -62.7, "r²SCAN": -61.4, "PBEsol": -54.9}, "principal_values_in_HSE06_MHz": [-182, 5.77, 4.75], "axis_of_b_in_HSE06": "-0.29 0.48 0.83", "quadrupole_coupling_eQVzz/h_MHz": {"HSE06": -6.11, "DD-PBE0": -6.17, "r²SCAN": -6.0, "PBEsol": -5.33}, "η_in_HSE06": 0.25}, {"nucleus": "¹⁷⁷Hf", "count": 1, "place_Å": "-1.15 2.43 3.31", "from_the_nearest_atom_with_the_most_spin_Å": 2.07, "neighbours": "7 O at 2.07 to 2.17 Å", "spin_on_each_atom": {"HSE06": -0.019, "DD-PBE0": -0.018, "r²SCAN": -0.016, "PBEsol": -0.012}, "spin_in_its_sphere_in_HSE06": {"s": -0.001, "p": -0.001, "d": -0.019}, "isotropic_a_MHz": {"HSE06": -22.1, "DD-PBE0": -21.4, "r²SCAN": -20.8, "PBEsol": -16.6}, "axial_b_MHz": {"HSE06": 0.88, "DD-PBE0": 0.85, "r²SCAN": 0.8, "PBEsol": 0.58}, "principal_values_in_HSE06_MHz": [-23.4, -22.6, -20.4], "axis_of_b_in_HSE06": "0.78 0.60 0.14"}, {"nucleus": "¹⁷⁷Hf", "count": 1, "place_Å": "1.92 -0.29 2.84", "from_the_nearest_atom_with_the_most_spin_Å": 2.12, "neighbours": "7 O at 2.05 to 2.24 Å", "spin_on_each_atom": {"HSE06": -0.006, "DD-PBE0": -0.006, "r²SCAN": -0.006, "PBEsol": -0.004}, "spin_in_its_sphere_in_HSE06": {"p": -0.001, "d": -0.006}, "isotropic_a_MHz": {"HSE06": -15.3, "DD-PBE0": -14.8, "r²SCAN": -15.3, "PBEsol": -11.8}, "axial_b_MHz": {"HSE06": -0.58, "DD-PBE0": -0.56, "r²SCAN": -0.51, "PBEsol": -0.37}, "principal_values_in_HSE06_MHz": [-16.4, -14.9, -14.4], "axis_of_b_in_HSE06": "0.83 -0.55 -0.08"}, {"nucleus": "¹⁷⁷Hf", "count": 1, "place_Å": "-1.50 0.13 5.91", "from_the_nearest_atom_with_the_most_spin_Å": 3.52, "neighbours": "7 O at 2.05 to 2.20 Å", "spin_on_each_atom": {"HSE06": -0.004, "DD-PBE0": -0.004, "r²SCAN": -0.004, "PBEsol": -0.003}, "spin_in_its_sphere_in_HSE06": {"d": -0.004}, "isotropic_a_MHz": {"HSE06": -8.95, "DD-PBE0": -8.83, "r²SCAN": -9.86, "PBEsol": -8.61}, "axial_b_MHz": {"HSE06": 0.43, "DD-PBE0": 0.45, "r²SCAN": 0.39, "PBEsol": 0.37}, "principal_values_in_HSE06_MHz": [-9.79, -8.99, -8.09]}, {"nucleus": "¹⁷⁷Hf", "count": 1, "place_Å": "1.48 2.78 5.42", "from_the_nearest_atom_with_the_most_spin_Å": 3.43, "neighbours": "7 O at 2.04 to 2.24 Å", "spin_on_each_atom": {"HSE06": -0.004, "DD-PBE0": -0.003, "r²SCAN": -0.004, "PBEsol": -0.003}, "spin_in_its_sphere_in_HSE06": {"d": -0.004}, "isotropic_a_MHz": {"HSE06": -9.04, "DD-PBE0": -8.91, "r²SCAN": -9.95, "PBEsol": -8.44}, "axial_b_MHz": {"HSE06": 0.38, "DD-PBE0": 0.38, "r²SCAN": 0.32, "PBEsol": 0.27}, "principal_values_in_HSE06_MHz": [-9.74, -9.1, -8.27]}], "agreement_between_methods": {"about": "Each is against HSE06. The overlap is 1 − Σ|s − s′|/Σ(|s| + |s′|) over all atoms, and is 1 where their spins are the same. The counts and the mean are over the shells above that have a principal value of 5 MHz or more in HSE06, and the mean is of the changes' sizes, in the principal value whose axis lies nearest to that of HSE06's largest. DD-PBE0 has nearly HSE06's share of exact exchange in this host, so their agreement is little test.", "DD-PBE0": {"overlap_of_the_atoms'_spins": 0.99, "shells_with_the_same_sign_of_a": "7 of 7", "same_strongest_shell": true, "mean_change_in_the_largest_principal_value_percent": 2}, "r²SCAN": {"overlap_of_the_atoms'_spins": 0.94, "shells_with_the_same_sign_of_a": "7 of 7", "same_strongest_shell": true, "mean_change_in_the_largest_principal_value_percent": 7}, "PBEsol": {"overlap_of_the_atoms'_spins": 0.84, "shells_with_the_same_sign_of_a": "7 of 7", "same_strongest_shell": true, "mean_change_in_the_largest_principal_value_percent": 22}}, "host_crystal": {"space_group": "P2_1/c", "primitive_cell_Å": ["5.1136 0.0000 -0.0068", "0.0000 5.1816 0.0000", "-0.8647 0.0000 5.2237"], "supercell_matrix": [[-1, 2, -1], [1, 2, 1], [2, -1, -1]], "nearest_image_Å": 12.4}, "run_times": ["a rough start in PBEsol or PBEsol+U, an HSE06 relaxation, and the couplings in HSE06 and then in the three other methods, in VASP (145 atoms): 6,596 s on 16 vCPUs (AMD EPYC)."]}